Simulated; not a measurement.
{"formula": "BeGeN2", "space_group": "I-42d", "property": "point defect", "of": {"defect": "interstitial Ge"}, "method": {"name": "r²SCAN supercell at one k-point, searched from several starting structures in PBEsol, corrected for its size, and set against HSE06's band edges", "program": "VASP 6.6.1, with our DFT code for the band edges and the permittivity, and pydefect 0.10.1 for the correction"}, "notes": ["Charges from +4 to −2 were calculated, in a supercell of 96 atoms whose images lie 9.8 Å apart. There, at one mean-value k-point, away from Γ, VASP relaxed 26 defect structures with PBEsol, and then, with r²SCAN, the best at each charge that the defect held. A relaxation stops, often at its first step in the second functional, once it is predicted to gain under 4 meV more in the first or 8 meV in the second, and that gain is counted. One that runs out of steps may have up to 50 meV left. The size correction (after Kumagai and Oba) uses a static permittivity of 8.9 to 9.5 by axis.", "The remaining notes are on the crystal's structure and ground state.", "The gap in r²SCAN is typically 20 to 30% too narrow, by our tests."], "caution": "Some of these results are doubtful; see the notes after them.", "structure": {"cell": {"a": 4.177, "c": 8.429}, "sites": [["Be", "4a", 0, 0, 0], ["Ge", "4b", 0, 0, 0.5], ["N", "8d", 0.2321, 0.25, 0.125]], "relaxed_in": "r²SCAN", "starting_structure": "a calculated one from the Alexandria database"}, "values": {"host_band_gap_eV": 4.46, "stable_charges": [4, 3, 2, 0, -1], "transition_levels": [{"charges": "+4/+3", "above_valence_band_eV": 0.72, "below_conduction_band_eV": 3.73}, {"charges": "+3/+2", "above_valence_band_eV": 3.1, "below_conduction_band_eV": 1.36}, {"charges": "+2/0", "above_valence_band_eV": 3.28, "below_conduction_band_eV": 1.18}, {"charges": "0/-1", "above_valence_band_eV": 3.67, "below_conduction_band_eV": 0.79}], "formation_energy_with_fermi_level_at_valence_band_top_eV": {"+4": 0.26, "+3": 0.98, "+2": 4.09, "+1": 7.86, "0": 10.65, "-1": 14.32, "-2": 18.91}, "formation_energy_with_fermi_level_in_mid_gap_eV": 7.67, "growth_for_these_energies": {"chemical_potentials_from_elements_at_0_K_eV": {"Ge": 0.0}, "in_equilibrium_with": ["elemental Ge", "solid Be₃N₂ from the Materials Project"]}, "unpaired_electrons": {"+4": 0, "+3": 1, "+2": 0, "0": 0, "-1": 1}, "capture_of_a_carrier": {"charge_before": 0, "captures": "hole", "zero_phonon_line_eV": 2.8, "relaxation_energy_eV": 1.16, "mean_phonon_energy_meV": null, "huang_rhys_factor": null, "classical_barrier_to_nonradiative_capture_eV": null, "emission_peak_if_radiative_eV": 1.64, "emission_width_at_300_K_eV": 0.64}}, "ground_state": {"method": "r²SCAN", "program": "our DFT code", "energy_above_hull_meV_per_atom": 0, "magnetic_order": "none"}, "notes_on_the_results": {"notes": ["Aligned by the mean electrostatic potential, HSE06's valence-band top lies 0.60 eV below r²SCAN's, and its conduction-band bottom 0.07 eV above r²SCAN's, whose gap is 3.79 eV with the supercell's settings. Unless it is said below, a deep level stays put while those edges move, so its depth changes by that edge's shift.", "The level (+2/0) takes more than one electron at once (negative U), and there the charge +1 lies 0.49 eV higher.", "At a charge of +2, it has 3 N at 1.85 to 1.99 Å, and one Be atom has moved 2.1 Å away from it. At a charge of +3, with one unpaired electron and 63% of the atoms' spin on two Ge and two N, it has 4 N at 1.88 to 1.97 Å, and one Be atom has moved 3.1 Å away from it. At a charge of +4, it has 4 N at 1.84 to 1.89 Å, and one Be atom has moved 3.0 Å away from it. At a charge of 0, it has 3 N at 1.84 to 2.16 Å, and one Ge atom has moved 1.2 Å away from it. At a charge of −1, with one unpaired electron and 44% of the atoms' spin on two Ge, it has 2 N at 1.84 to 1.87 Å and 1 Ge at 2.19 Å, and one Ge atom has moved 1.2 Å away from it.", "At a charge of −2 it or the atoms near it can rearrange, but the best such structure that was found misses being stable by 0.12 eV where it comes nearest: it has 1 N at 1.87 Å, 2 Be at 1.99 to 2.22 Å and 2 Ge at 2.20 to 2.23 Å, and one N atom has moved 1.8 Å away from it.", "By these energies the crystal can't form from N₂ at 1000 K and 1 bar (−1.03 eV for N), so the growth that needs the least of that gas is taken, whether or not it is the best.", "At a charge of 0 the defect can capture a hole from the valence-band top, which frees 2.80 eV. The atoms then rearrange, by 25.5 amu^½ Å in mass-weighted distance, and give 1.16 eV to phonons, so the emission peaks at 1.64 eV. Of that relaxation, 0.19 eV is the correction for the cell's size, mostly for the ions' polarisation beyond it. The motion and its forces are only those within the cell. An atom moves by 1.5 Å or more, so that distance is too long if a like site lies nearer. By the forces that set off that motion, the phonons' mean energy is 46 meV, and so the Huang–Rhys factor is 25. That makes the band 0.54 eV wide at half its height in the cold, and 0.64 eV at 300 K. The two states' parabolas cross 0.58 eV up, which is the classical barrier to capture without light. Any error in HSE06's gap passes into these energies. This capture is at the level (+1/0), 2.80 eV above the valence-band top and 1.66 eV below the conduction-band bottom. That isn't among the levels above, since the state at a charge of +1 misses being stable by 0.49 eV where it comes nearest. In that state, with one unpaired electron and 43% of the atoms' spin on one Ge and one N, it has 4 N at 1.88 to 2.17 Å, and one Be atom has moved 2.1 Å away from it. One pair of parabolas doesn't describe so long a move, so the phonons' energy, the Huang–Rhys factor and the barrier can't be trusted. In our tests in GaN, this method's emission peaks were 0.15 to 0.9 eV too low.", "The size correction reaches 4.0 eV, so the energy at a charge of +4 and +3 is less sure. Each charge's spin was chosen at a k-point that splits degenerate levels, and in PBEsol unless another came close there, so a higher one may be the true one. Only its likeliest places were calculated, so a lower one may have been missed. At a charge of +2, +3 and +4 it has pushed one Be so far that it may have taken that atom's site, and left that atom as the interstitial. The two may then cost less apart. Only the nearest neighbours are listed, so longer bonds may be left out. HSE06 often makes so wide a gap too narrow, by a few tenths of an eV or, in the widest, by over 2 eV, so levels may lie further from one edge or both than is given, and one just inside the true gap may be missed. The edges' error also passes into the formation energies of charged states, and of those with a shallow or localised carrier.", "Another form of this crystal is 3 meV per atom lower, so this one may be unstable to a distortion that this supercell can't hold."], "on_the_method": {"known_error": "This sort of defect wasn't checked systematically, but donors' levels deeper than 0.1 eV were 0.4 eV from measured ones on average, and anion vacancies' 0.6 eV; formation energies were 0.5 eV off for Schottky and Frenkel pairs, nearly all in halides, and a like calculation of neutral oxygen vacancies was 0.8 eV off."}}, "run_times": {"this_property": ["Our DFT code, r²SCAN single point (8 atoms, 128 k-points): 6 s on 4 vCPUs (AMD EPYC).", "Our DFT code, HSE06 single point with band energies (8 atoms, 75 k-points, bands at 1 k-point): 10 s on 16 vCPUs (AMD EPYC).", "Our DFT code, r²SCAN single point with band energies (8 atoms, 245 k-points, bands at 4 k-points): 4 s on 4 vCPUs (AMD EPYC).", "Our DFT code, r²SCAN DFPT Γ-point phonons, permittivity and Born charges with their ground state (8 atoms, 128 k-points, further k-points of its own for the field's response): 21 s on 4 vCPUs (AMD EPYC).", "pydefect, finite-size charge corrections, 29 runs: 2 to 3 s each on 4 vCPUs (AMD EPYC), summing to 70 s.", "Its runs, timed or not, include those on the perfect crystal, and any on an element, but not those behind its hull of competing phases."]}}